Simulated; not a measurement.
{"formula": "RbAuI2Br6", "space_group": "P-1", "property": "orbital make-up of the electronic states", "method": {"name": "r²SCAN+rVV10, with Löwdin's projections of the states", "program": "our DFT code", "known_error": "In our tests on 61 crystals, our DFT code and VASP agreed within 0.05 eV on a centre and 1 point on a share nine times in ten, but another choice of orbitals often changes a share by 10 to 60% of itself, and typically moves a centre by 0.1 eV, or by 0.3 for an early metal's d and 0.7 for a metal's p."}, "notes": ["Our DFT code projects the states on free atoms' orbitals, made orthogonal by Löwdin's method, and our own script averages over energy, so counts and shares are approximate.", "A shell's centre is the mean energy of the middle 80% of its filled states, over all its element's atoms, and its marks are the means around their 10% and 90% points. Its count includes its share of the bonds, so a formally empty shell has one too.", "Energies are from the valence-band top, and states are counted down to −12 eV, or −17 for Rb 4p, I 5p and Br 4p. A shell may have gaps between its marks, so its centre is a mean and needn't be a level. Weight in a distant band can pull a mark far out, and the centre too.", "The shares of the highest filled and the lowest empty state are means over any states that are degenerate with them. Those within 0.3 eV can differ, since a flatter band nearby can outweigh that state.", "The rest of the states lies in shells that aren't named, such as most elements' outer s, or in no orbital, as between the atoms. Most metals' empty p shells aren't projected on, so their neighbours' counts and shares take in part of that weight.", "These states are calculated without spin–orbit coupling, which would split Au 5d, Br 4p, I 5p and Rb 4p."], "caution": "The crystal's structure or ground state is in some doubt; see the notes after the results.", "values": {"filled_shells": {"Rb 4p": {"electrons_per_atom": 6.0, "centre_eV": -9.63, "lower_mark_eV": -9.7, "upper_mark_eV": -9.6}, "Au 5d": {"electrons_per_atom": 9.2, "centre_eV": -4.14, "lower_mark_eV": -5.7, "upper_mark_eV": -2.0}, "I 5p": {"electrons_per_atom": 4.9, "centre_eV": -1.62, "lower_mark_eV": -4.4, "upper_mark_eV": -0.2}, "Br 4p": {"electrons_per_atom": 5.3, "centre_eV": -1.92, "lower_mark_eV": -4.6, "upper_mark_eV": -0.4}}, "shares_within_0.3_eV_of_the_valence_band_top_percent": {"I 5p": 50, "Br 4p": 49, "Au 5d": 1, "the rest": 1}, "shares_within_0.3_eV_of_the_conduction_band_bottom_percent": {"Br 4p": 65, "Au 5d": 25, "I 5p": 7, "the rest": 4}, "shares_of_the_highest_filled_state_percent": {"I 5p": 53, "Br 4p": 46, "Au 5d": 1, "the rest": 1}, "shares_of_the_lowest_empty_state_percent": {"Br 4p": 60, "Au 5d": 24, "I 5p": 11, "the rest": 4}}, "structure": {"cell": {"a": 6.002, "b": 7.127, "c": 9.732, "alpha": 108.4, "beta": 95.73, "gamma": 106.96}, "sites": [["Rb", "1a", 0, 0, 0], ["Au", "1g", 0, 0.5, 0.5], ["I", "2i", 0.3038, 0.7316, 0.1666], ["Br", "2i", 0.207, 0.8201, 0.4559], ["Br", "2i", 0.2292, 0.3016, 0.3623], ["Br", "2i", 0.3795, 0.6906, 0.8997]], "relaxed_in": "r²SCAN+rVV10", "starting_structure": "a calculated one from the Alexandria database"}, "ground_state": {"method": "r²SCAN+rVV10", "program": "our DFT code", "energy_above_hull_meV_per_atom": 55, "magnetic_order": "none"}, "notes_on_the_results": {"notes": ["The highest energy at which Rb 4p holds most of the states is −9.57 eV, and the next band begins 3.50 eV above that.", "The remaining notes are on the crystal's structure and ground state.", "In our tests on compounds of Rh, Ir, Pd, Pt or Au with oxygen or a halogen, so narrow a gap in r²SCAN+rVV10 was typically 45 to 65% narrower than HSE06's, which may itself be too wide."]}, "run_times": {"this_property": ["Our DFT code, r²SCAN+rVV10 single point with density of states (10 atoms, 60 k-points, 540-point k-mesh for the density of states): 20 s on 16 vCPUs (AMD EPYC)."]}}